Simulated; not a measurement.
{"formula": "CsSmGeSe4", "space_group": "P2_12_12_1", "property": "relaxed structure and ground state", "method": {"name": "revPBE", "program": "our DFT code", "in_general": "The crystal is relaxed with density functional theory in our DFT code, a plane-wave PAW code, using revPBE, a GGA functional, with spin. DFT starts from a learned potential's guess (PET-MAD or PET-OMat) where that lies near the starting structure, and from the starting structure too where the guess goes far. A few collinear magnetic orders are tried wherever a moment survives, and the relaxation keeps the starting symmetry unless such an order lowers it. All this is at 0 K, for perfectly ordered crystals, without zero-point energy, spin–orbit coupling, a Hubbard U or long-range dispersion forces.", "caveats": ["Sm's empty 4f level may really lie below the conduction band, and narrow the gap.", "Holding 4f in the core can leave false steps in formation energy against La and Lu, which keep it in the valence. We haven't measured them in revPBE. A frozen 4f shell overstates the lanthanides' contraction. In our r²SCAN tests against measured cells, insulators' volumes were typically 2% too large with Pr or Nd and 1 to 2% too small with Dy to Tm, against 0.5% too large with Y, La or Lu.", "Our PAW files hold the 4f electrons of Sm in the core, as those of a trivalent ion, so its 4f moments and levels are left out unless a method treats that shell by name."]}, "notes": ["Sm is calculated as trivalent, with its 4f electrons held in the core, so their moment and levels are left out. Its PAW file is pslibrary's, regenerated by Quantum ESPRESSO 7.5's atomic code with an added f projector that was set by agreement with VASP."], "values": {"volume_Å3_per_atom": 35.12, "density_g_per_cm3": 4.54, "formation_energy_eV_per_atom": -1.142, "band_gap_eV": 1.73, "least_direct_gap_eV": 1.73, "magnetic_order_without_4f_moments": "none"}, "structure": {"cell": {"a": 6.975, "b": 7.282, "c": 19.362}, "sites": [["Cs", "4a", -0.0208, -0.0004, 0.0343], ["Sm", "4a", 0.2073, 0.5241, 0.7277], ["Ge", "4a", 0.2093, 0.0123, 0.3302], ["Se", "4a", 0.0576, 0.7523, 0.8517], ["Se", "4a", 0.062, 0.5067, 0.096], ["Se", "4a", 0.0973, 0.2591, 0.8422], ["Se", "4a", 0.0946, 0.0892, 0.2178]], "relaxed_in": "revPBE", "starting_structure": "a measured one from the Crystallography Open Database", "before_relaxation": {"space_group": "P2_12_12_1", "cell": {"a": 6.707, "b": 7.067, "c": 18.334}, "sites": [["Cs", "4a", 0.007, 0.0073, 0.0307], ["Sm", "4a", 0.2068, 0.5184, 0.7265], ["Ge", "4a", 0.2108, 0.0177, 0.3356], ["Se", "4a", 0.0556, 0.7395, 0.8564], ["Se", "4a", 0.0641, 0.5145, 0.0879], ["Se", "4a", 0.0958, 0.2576, 0.8492], ["Se", "4a", 0.1034, 0.0794, 0.2161]]}}, "measured": ["Measured at 298 K: a = 6.707 Å, b = 7.067 Å and c = 18.334 Å (Martin and Dorhout, Inorganic Chemistry, 2003; COD 4310304). The relaxed volume is 13.2% larger. In the measured cell, the relaxed fractional coordinates put every atom within 0.21 Å of its measured place. One Cs atom's nearest Ge in the measured crystal lies at 4.05 Å, and in the relaxed one those two lie 4.51 Å apart. Either the calculation or the measurement may be at fault, since published coordinates are often much less sure than the cell."], "notes_on_the_results": {"notes": ["Relaxed CsSmGeSe₄: space group P2_12_12_1, 28 atoms in the primitive cell, 35.12 Å³ per atom, 4.54 g/cm³", "Neighbours: Cs has 8 Se at 3.70 to 4.25 Å [1 more Se at 4.78 Å]. Sm has 7 Se at 3.02 to 3.14 Å. Ge has 4 Se (1 at 2.37, 1 at 2.38 and 2 at 2.40 Å) [GeSe₄ tetrahedron, angles 101 to 118°]. Se1 and Se3 have 1 Ge at 2.40 Å, 2 Sm at 3.04 to 3.11 Å and 2 Cs at 3.99 to 4.25 Å. Se2 has 1 Ge at 2.37 Å, 1 Sm at 3.02 Å and 3 Cs (1 at 3.83, 1 at 3.85 and 1 at 3.92 Å). Se4 has 1 Ge at 2.38 Å, 2 Sm at 3.02 and 3.14 Å and 1 Cs at 3.70 Å. The shortest Sm–Ge distance is 3.66 Å.", "DFT ends in this structure both from the starting structure and from a learned potential's guess.", "Formation energy: −1.142 eV per atom, from bcc Cs (space group Im-3m), rhombohedral Sm (space group R-3m), Ge (space group Fd-3m) and trigonal Se (space group P3_121).", "Holding 4f in the core can leave false steps in formation energy against La and Lu, which keep it in the valence. We haven't measured them in revPBE. A frozen 4f shell overstates the lanthanides' contraction. In our r²SCAN tests against measured cells, insulators' volumes were typically 2% too large with Pr or Nd and 1 to 2% too small with Dy to Tm, against 0.5% too large with Y, La or Lu. Sm's empty 4f level may really lie below the conduction band, and narrow the gap.", "Magnetism: no moments survive from a start with parallel spins. Sm's 4f moment is left out, since its 4f electrons are held in the core.", "Band gap (revPBE): 1.73 eV, direct, at Γ."]}, "run_times": {"this_calculation": ["The learned potential PET-OMat, first guess at the structure, which DFT may not use (28 atoms): 8 s on 4 vCPUs (AMD EPYC).", "Our DFT code, revPBE single point, 2 runs (28 atoms, 12 k-points, spin-polarised): 1.7 to 2.6 min each on 4 vCPUs.", "Our DFT code, revPBE relaxation, 3 runs (28 atoms): from 73 s (12 k-points, 8 steps) to 2.5 min (50 k-points, 2 steps) on 16 vCPUs, summing to 5.2 min.", "Our DFT code, revPBE relaxation (28 atoms, 8 k-points, 8 steps): 5.5 min on 4 vCPUs (Intel Xeon).", "Our DFT code, revPBE single point with band energies (28 atoms, 12 k-points, bands at 33 k-points): 2.5 min on 16 vCPUs (Intel Xeon).", "Our DFT code, revPBE single point with band energies (28 atoms, 12 k-points, bands at 4 k-points): 1.9 min on 4 vCPUs (Intel Xeon).", "Together these used 2.9 vCPU-hours."]}}